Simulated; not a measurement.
{"series": "TiF4* + H* → TiF3* + HF*, on the clean faces of conductors", "what_changes": "the face", "about": "These values are gathered from the members' own records, and the series may have further members that aren't given here. A pair of members is compared in the methods that have both. The methods disagree on it if two put it in opposite orders, each by more than any stated margin, and it's otherwise too close to tell if one is within that margin. Signs are counted likewise. A percentage is null where the mean size is within the margin. Agreement between methods doesn't show that they're right.", "quantities": [{"quantity": "the reaction's energy, in eV", "methods_and_checks": ["Plane-wave PAW DFT. rev-vdW-DF2 made the structures and vibrations, from starts that learned potentials proposed, and r²SCAN+rVV10, optB88-vdW and RPBE are single points on those structures. optB88-vdW is close kin to rev-vdW-DF2, so their agreement shows little, and RPBE has no dispersion, so it binds large fragments too weakly. A star marks what is adsorbed. Each fragment is alone in its cell on a clean face, where a film that grows is crowded and rough. Energies are electronic, with no zero-point energy unless they say so. Against 9 binding energies of H, O and small molecules on Ru, Rh and Ir, derived from measurements, the mean absolute error was 0.33 eV (29% of the mean size) in rev-vdW-DF2, 0.49 (43%) in r²SCAN+rVV10, 0.33 (29%) in optB88-vdW and 0.29 (25%) in RPBE. In rev-vdW-DF2, all of them were too strong. RPBE's error is mostly that of NH₃ and two alkanes, which it binds too weakly or not at all. In rev-vdW-DF2, 7 differences between them of over 0.2 eV (0.61 on average) were 25% off, and 100% had the right sign. So rev-vdW-DF2 missed our pass mark (0.2 eV and 25%, with differences under 50% off and 85% right in sign). Trends between faces are barely tested. No measured case had a halogen, a precursor or a large ligand, or was on Mo or a compound. In all 26 whole reactions that were checked against tabulated enthalpies (of metal halides, carbonyls and RuO₄), all four methods put the way from the gaseous precursor to the film too far uphill, by a mean 1.6 to 1.9 eV a molecule (47% to 57% of the mean size). Their spread doesn't show this error, and how it's shared among the steps is unknown."], "members": [{"member": "Al₃Ti(110)", "note": "TiF3* has a moment in r²SCAN+rVV10 that differs from rev-vdW-DF2's by over 2 μB, so that energy may include the slab's own magnetism.", "rev-vdW-DF2": 2.24, "r²SCAN+rVV10": 2.3, "optB88-vdW": 2.32, "RPBE": 1.84}, {"member": "C49-TiSi₂(021)", "note": "TiF4* is taken as it lands from the gas, with no full bond from its Ti to the slab. A form with one may be much lower, and may be the one in which it lands on another face. TiF3* moves an atom of the slab by 1.23 Å, so it doesn't simply lie on the face as that was cut.", "rev-vdW-DF2": 0.57, "r²SCAN+rVV10": 0.51, "optB88-vdW": 0.6, "RPBE": 1.11}, {"member": "C54-TiSi₂(111)", "note": "TiF4* is taken as it lands from the gas, with no full bond from its Ti to the slab. A form with one may be much lower, and may be the one in which it lands on another face.", "rev-vdW-DF2": 1.01, "r²SCAN+rVV10": 1.05, "optB88-vdW": 1.06, "RPBE": 1.16}, {"member": "C54-TiSi₂(131)", "rev-vdW-DF2": 0.57, "r²SCAN+rVV10": 0.56, "optB88-vdW": 0.64, "RPBE": 0.45}, {"member": "Ti₅Si₃(0001)", "note": "TiF4* has no spin in r²SCAN+rVV10, which would make the slab a stronger magnet. Its energy includes rev-vdW-DF2's change with spin less the clean slab's, of -0.03 eV. TiF4* had the program's warning on its electronic state: unconfirmed state. H* has no spin in r²SCAN+rVV10, which would make the slab a stronger magnet. Its energy includes rev-vdW-DF2's change with spin less the clean slab's, of -0.03 eV. H* had the program's warning on its electronic state: changed order, unconfirmed state. TiF3* has no spin in r²SCAN+rVV10, which would make the slab a stronger magnet. Its energy includes rev-vdW-DF2's change with spin less the clean slab's, of -0.01 eV. TiF3* had the program's warning on its electronic state: unconfirmed state. HF* has no spin in r²SCAN+rVV10, which would make the slab a stronger magnet. Its energy includes rev-vdW-DF2's change with spin less the clean slab's, of -0.01 eV. HF* had the program's warning on its electronic state: unconfirmed state.", "rev-vdW-DF2": 2.15, "r²SCAN+rVV10": 2.27, "optB88-vdW": 2.27, "RPBE": 1.89}, {"member": "γ-TiAl(110)", "note": "TiF3* has a moment, but r²SCAN+rVV10 would make the whole slab a magnet. So that method ran without spin, and its energy includes rev-vdW-DF2's change with spin, of -0.01 eV. TiF3* has a moment in RPBE that differs from rev-vdW-DF2's by over 2 μB, so that energy may include the slab's own magnetism.", "rev-vdW-DF2": 2.63, "r²SCAN+rVV10": 2.87, "optB88-vdW": 2.71, "RPBE": 2.24}], "agreement": {"margin": 0.05, "all methods but RPBE": {"on_each_member's_sign": {"agree": 6, "disagree": 0}, "on_each_pair's_order": {"agree": 13, "disagree": 0, "too_close_to_tell": 2}}, "all methods": {"on_each_member's_sign": {"agree": 6, "disagree": 0}, "on_each_pair's_order": {"agree": 12, "disagree": 0, "too_close_to_tell": 3}}, "r²SCAN+rVV10 against rev-vdW-DF2": {"on_each_member's_sign": {"agree": 6, "disagree": 0}, "on_each_pair's_order": {"agree": 13, "disagree": 0, "too_close_to_tell": 2}, "mean_difference": 0.065, "mean_absolute_difference_as_percent_of_the_mean_size": 5.8, "mean_absolute_difference_in_changes_between_members_as_percent_of_their_mean_size": 11.6}, "optB88-vdW against rev-vdW-DF2": {"on_each_member's_sign": {"agree": 6, "disagree": 0}, "on_each_pair's_order": {"agree": 13, "disagree": 0, "too_close_to_tell": 2}, "mean_difference": 0.0717, "mean_absolute_difference_as_percent_of_the_mean_size": 4.7, "mean_absolute_difference_in_changes_between_members_as_percent_of_their_mean_size": 3.3}, "RPBE against rev-vdW-DF2": {"on_each_member's_sign": {"agree": 6, "disagree": 0}, "on_each_pair's_order": {"agree": 12, "disagree": 0, "too_close_to_tell": 3}, "mean_difference": -0.08, "mean_absolute_difference_as_percent_of_the_mean_size": 20.3, "mean_absolute_difference_in_changes_between_members_as_percent_of_their_mean_size": 39.3}}}, {"quantity": "the barrier, as the rise from the reactants to the highest of them, the top and the products, in eV", "methods_and_checks": ["Plane-wave PAW DFT. rev-vdW-DF2 made the structures and vibrations, from starts that learned potentials proposed, and r²SCAN+rVV10, optB88-vdW and RPBE are single points on those structures. optB88-vdW is close kin to rev-vdW-DF2, so their agreement shows little, and RPBE has no dispersion, so it binds large fragments too weakly. A star marks what is adsorbed. Each fragment is alone in its cell on a clean face, where a film that grows is crowded and rough. Energies are electronic, with no zero-point energy unless they say so. Against 15 barriers of small molecules on Ru, Rh, Ir and NiAl, derived from measurements (three are those of functionals that match molecular beams, one of them RPBE), the mean absolute error was 0.41 eV (46% of the mean size) in rev-vdW-DF2, 0.50 (55%) in r²SCAN+rVV10, 0.35 (39%) in optB88-vdW and 0.16 (18%) in RPBE. On average rev-vdW-DF2 put the 7 from the gas 0.56 eV (77%) too low, the 5 splittings on the surface 0.29 eV (31%) too low and the 3 recombinations 0.28 eV (22%) too high. In rev-vdW-DF2, 29 differences between them of over 0.2 eV (0.87 on average) were 58% off, and 86% had the right sign. So rev-vdW-DF2 missed our pass mark (0.2 eV and 25%, with differences under 50% off and 85% right in sign). RPBE met it. Trends between faces are barely tested. No measured case had a halogen, a precursor or a large ligand, or was on Mo or a silicide. In all 26 whole reactions that were checked against tabulated enthalpies (of metal halides, carbonyls and RuO₄), all four methods put the way from the gaseous precursor to the film too far uphill, by a mean 1.6 to 1.9 eV a molecule (47% to 57% of the mean size). Their spread doesn't show this error, and how it's shared among the steps is unknown."], "members": [{"member": "Al₃Ti(110)", "note": "TiF3* has a moment in r²SCAN+rVV10 that differs from rev-vdW-DF2's by over 2 μB, so that energy may include the slab's own magnetism. The top has a moment in r²SCAN+rVV10 that differs from rev-vdW-DF2's by over 2 μB, so that energy may include the slab's own magnetism. ", "rev-vdW-DF2": 2.33, "r²SCAN+rVV10": 2.38, "optB88-vdW": 2.4, "RPBE": 1.91}, {"member": "C49-TiSi₂(021)", "note": "On the lowest proposed path DFT couldn't converge this step's saddle, so the barrier is only an estimate, which may be too high or too low. TiF4* is taken as it lands from the gas, with no full bond from its Ti to the slab. A form with one may be much lower, and may be the one in which it lands on another face. TiF3* moves an atom of the slab by 1.23 Å, so it doesn't simply lie on the face as that was cut.", "r²SCAN+rVV10": 1.84, "optB88-vdW": 1.86, "RPBE": 1.96}, {"member": "C54-TiSi₂(111)", "note": "TiF4* is taken as it lands from the gas, with no full bond from its Ti to the slab. A form with one may be much lower, and may be the one in which it lands on another face. ", "rev-vdW-DF2": 1.47, "r²SCAN+rVV10": 1.48, "optB88-vdW": 1.51, "RPBE": 1.74}, {"member": "C54-TiSi₂(131)", "rev-vdW-DF2": 1.2, "r²SCAN+rVV10": 1.24, "optB88-vdW": 1.25, "RPBE": 0.98}, {"member": "TiN(100)", "note": "No minimum was found for HF on this face, so the barrier leaves out the products. With HF as a gas they lie 2.60 eV above the reactants in rev-vdW-DF2, and 0.47 eV above this top, so freeing it takes at least that much more.", "rev-vdW-DF2": 2.13, "r²SCAN+rVV10": 2.53, "optB88-vdW": 2.28, "RPBE": 1.95}, {"member": "Ti₅Si₃(0001)", "note": "TiF4* has no spin in r²SCAN+rVV10, which would make the slab a stronger magnet. Its energy includes rev-vdW-DF2's change with spin less the clean slab's, of -0.03 eV. TiF4* had the program's warning on its electronic state: unconfirmed state. H* has no spin in r²SCAN+rVV10, which would make the slab a stronger magnet. Its energy includes rev-vdW-DF2's change with spin less the clean slab's, of -0.03 eV. H* had the program's warning on its electronic state: changed order, unconfirmed state. TiF3* has no spin in r²SCAN+rVV10, which would make the slab a stronger magnet. Its energy includes rev-vdW-DF2's change with spin less the clean slab's, of -0.01 eV. TiF3* had the program's warning on its electronic state: unconfirmed state. HF* has no spin in r²SCAN+rVV10, which would make the slab a stronger magnet. Its energy includes rev-vdW-DF2's change with spin less the clean slab's, of -0.01 eV. HF* had the program's warning on its electronic state: unconfirmed state. The top has no spin in r²SCAN+rVV10, which would make the slab a stronger magnet. Its energy includes rev-vdW-DF2's change with spin less the clean slab's, of -0.01 eV. The top had the program's warning on its electronic state: unconfirmed state.", "rev-vdW-DF2": 2.83, "r²SCAN+rVV10": 2.99, "optB88-vdW": 2.94, "RPBE": 2.7}, {"member": "γ-TiAl(110)", "note": "TiF3* has a moment, but r²SCAN+rVV10 would make the whole slab a magnet. So that method ran without spin, and its energy includes rev-vdW-DF2's change with spin, of -0.01 eV. TiF3* has a moment in RPBE that differs from rev-vdW-DF2's by over 2 μB, so that energy may include the slab's own magnetism.", "rev-vdW-DF2": 2.65, "r²SCAN+rVV10": 2.87, "optB88-vdW": 2.75, "RPBE": 2.49}]}]}